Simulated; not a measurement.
{"formula": "Sc2MgSnC", "space_group": "P4/mmm", "property": "band gap", "method": {"name": "HSE06, without phonons or spin–orbit coupling, but for the values that name the coupling", "program": "dft", "known_error": "In our tests HSE06 closed several narrow gaps, of up to 0.3 eV, and an optical one of 0.75 eV. A zero can also be false where the real crystal has a lower symmetry."}, "structure": {"cell": {"a": 4.546, "c": 4.375}, "sites": [["Sc", "2e", 0, 0.5, 0.5], ["Mg", "1a", 0, 0, 0], ["Sn", "1c", 0.5, 0.5, 0], ["C", "1b", 0, 0, 0.5]], "relaxed_in": "r²SCAN", "starting_structure": "a calculated one from the Alexandria database"}, "values": {"band_gap_eV": 0.0, "band_gap_with_spin_orbit_eV": 0.0}, "ground_state": {"method": "r²SCAN", "program": "dft", "energy_above_hull_meV_per_atom": 0, "band_gap_eV": 0.0, "band_gap_with_spin_orbit_eV": 0.0, "magnetic_order": "none"}, "notes_on_the_results": {"notes": ["When HSE06 is made self-consistent with spin–orbit coupling, there is still no gap."]}, "run_times": {"this_property": ["HSE06 single point with band energies (5 atoms, 250 k-points, bands at 6 k-points): 14 s on 16 vCPUs (AMD EPYC).", "r²SCAN+SOC single point with band energies (5 atoms, 288 k-points, with a search for the band edges over many further k-points): 6 s on 16 vCPUs (AMD EPYC).", "HSE06+SOC single point with band energies (5 atoms, 250 k-points, bands at 4 k-points): 84 s on 16 vCPUs (AMD EPYC).", "Together these used 28 vCPU-minutes."]}}